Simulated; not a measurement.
{"formula": "C14H19IN2", "space_group": "P-1", "property": "orbital make-up of the electronic states", "method": {"name": "r²SCAN+rVV10, with Löwdin's projections of the states", "program": "our DFT code", "known_error": "In our tests on 61 crystals, our DFT code and VASP agreed within 0.05 eV on a centre and 1 point on a share nine times in ten, but another choice of orbitals often changes a share by 10 to 60% of itself, and typically moves a centre by 0.1 eV, or by 0.3 for an early metal's d and 0.7 for a metal's p."}, "notes": ["Our DFT code projects the states on free atoms' orbitals, made orthogonal by Löwdin's method, and our own script averages over energy, so counts and shares are approximate.", "A shell's centre is the mean energy of the middle 80% of its filled states, over all its element's atoms, and its marks are the means around their 10% and 90% points. Its count includes its share of the bonds, so a formally empty shell has one too.", "Energies are from the valence-band top, and states are counted down to −12 eV. A shell may have gaps between its marks, so its centre is a mean and needn't be a level. Weight in a distant band can pull a mark far out, and the centre too.", "The shares of the highest filled and the lowest empty state are means over any states that are degenerate with them. Those within 0.3 eV can differ, since a flatter band nearby can outweigh that state.", "The rest of the states lies in shells that aren't named, such as most elements' outer s, or in no orbital, as between the atoms.", "These states are calculated without spin–orbit coupling, which would split I 5p.", "The remaining notes are on the crystal's structure and ground state.", "In a crystal of molecules, the gap in r²SCAN+rVV10 was typically 35 to 45% narrower than by G₀W₀ in our tests.", "With spin–orbit coupling a gap in r²SCAN+rVV10 is usually too narrow, so it needn't be nearer the real one than the gap without."], "caution": "Some of these results are doubtful; see the notes after them.", "structure": {"cell": {"a": 8.172, "b": 9.303, "c": 10.062, "alpha": 86.39, "beta": 84.99, "gamma": 64.24}, "sites": [["C", "2i", 0.0354, 0.1124, 0.1444], ["C", "2i", 0.038, 0.965, 0.1834], ["C", "2i", 0.1233, 0.0523, 0.8037], ["C", "2i", 0.1295, 0.7581, 0.8804], ["C", "2i", 0.1423, 0.6146, 0.4761], ["C", "2i", 0.1818, 0.7507, 0.5169], ["C", "2i", 0.1906, 0.4698, 0.1556], ["C", "2i", 0.2098, 0.131, 0.1271], ["C", "2i", 0.2434, 0.3388, 0.2568], ["C", "2i", 0.2871, 0.9233, 0.8312], ["C", "2i", 0.2905, 0.7757, 0.8692], ["C", "2i", 0.2955, 0.1085, 0.364], ["C", "2i", 0.3196, 0.4753, 0.4311], ["C", "2i", 0.3269, 0.2013, 0.4475], ["H", "2i", 0.0564, 0.8565, 0.5413], ["H", "2i", 0.0489, 0.6544, 0.3956], ["H", "2i", 0.0416, 0.5351, 0.157], ["H", "2i", 0.0768, 0.5744, 0.5602], ["H", "2i", 0.1232, 0.1669, 0.7761], ["H", "2i", 0.133, 0.6423, 0.9084], ["H", "2i", 0.1676, 0.8637, 0.1998], ["H", "2i", 0.2095, 0.2106, 0.0427], ["H", "2i", 0.2589, 0.7822, 0.4354], ["H", "2i", 0.2616, 0.7163, 0.6047], ["H", "2i", 0.2426, 0.4235, 0.0557], ["H", "2i", 0.2461, 0.5534, 0.175], ["H", "2i", 0.3085, -0.0118, 0.375], ["H", "2i", 0.3258, 0.0151, 0.1104], ["H", "2i", 0.3666, 0.1826, 0.5491], ["H", "2i", 0.3957, 0.5141, 0.3537], ["H", "2i", 0.4102, 0.9409, 0.8248], ["H", "2i", 0.4166, 0.6744, 0.8925], ["H", "2i", 0.4037, 0.4253, 0.5158], ["N", "2i", 0.2448, 0.195, 0.2463], ["N", "2i", 0.2948, 0.3431, 0.3792], ["I", "2i", 0.404, 0.3102, 0.7981]], "relaxed_in": "r²SCAN+rVV10", "starting_structure": "a measured one from the Crystallography Open Database"}, "values": {"filled_shells": {"C 2p": {"electrons_per_atom": 2.9, "centre_eV": -5.14, "lower_mark_eV": -9.2, "upper_mark_eV": -1.5}, "H 1s": {"electrons_per_atom": 0.7, "centre_eV": -5.68, "lower_mark_eV": -9.8, "upper_mark_eV": -3.1}, "N 2p": {"electrons_per_atom": 3.0, "centre_eV": -6.49, "lower_mark_eV": -11.0, "upper_mark_eV": -2.3}, "I 5p": {"electrons_per_atom": 5.7, "centre_eV": -0.12, "lower_mark_eV": -0.3, "upper_mark_eV": 0.0}}, "shares_within_0.3_eV_of_the_valence_band_top_percent": {"I 5p": 91, "C 2p": 6, "H 1s": 1, "the rest": 2}, "shares_within_0.3_eV_of_the_conduction_band_bottom_percent": {"C 2p": 69, "N 2p": 16, "H 1s": 7, "the rest": 7}, "shares_of_the_highest_filled_state_percent": {"I 5p": 89, "C 2p": 10, "H 1s": 1, "the rest": 1}, "shares_of_the_lowest_empty_state_percent": {"C 2p": 62, "N 2p": 20, "H 1s": 10, "the rest": 8}}, "ground_state": {"method": "r²SCAN+rVV10", "program": "our DFT code", "energy_above_hull_meV_per_atom": 129, "magnetic_order": "none"}, "notes_on_the_results": {"notes": ["What a shell has below the lowest energy that is counted, as in the 2s bands of N, O and F, is left out, so its count can be short. That limit may run through a band here, so the marks and centres of N 2p may depend on it."]}, "run_times": {"this_property": ["Our DFT code, r²SCAN+rVV10 single point with density of states (72 atoms, 36 k-points, 336-point k-mesh for the density of states): 3.9 min on 16 vCPUs (Intel Xeon)."]}}